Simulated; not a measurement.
{"material": "PdGa on InGaAs₂(001)", "family": "metallic compounds on III–V and II–VI semiconductors", "design": {"semiconductor": "InGaAs2", "face": "(001)", "contact": "PdGa"}, "name": "PdGa on InGaAs₂(001)", "semiconductor": "InGaAs2", "semiconductor_face": "(001)", "contact": "PdGa", "contact_structure": "relaxed from COD 8103055", "contact_space_group": "P2_13", "spin": "none, so any magnetic order is left out", "terminating_element": null, "segregated_element": null, "method": "Periodic cells of alternating semiconductor and contact, each with two interfaces and its own orientation of the contact, which takes the strain. The learned potential PET-MAD chose each cell's endings and arrangement. Our DFT code then relaxed all but the semiconductor's middle in r²SCAN (PAW, 480 eV). A barrier joins r²SCAN's Fermi level to the bulk's HSE06 band edges through the electrostatic potential in that middle, with spin–orbit coupling in the valence edge. It and the interface energy are means of the cell's two interfaces. The interface energy is against the bulk semiconductor and the strained contact, whose strain energy is the learned potential's, at the chemical potentials given, which are in the middle of any range that is left free, and against the pure element for any added atoms. That with no reservoir has each cell at the potentials that favour it least, of those that the two crystals allow with the difference between the two mixed elements held as given. A relaxation has settled once its forces are under 0.12 eV/Å and the next step promises under 0.03 eV, or once they are under 0.35 eV/Å and two steps have gained under 0.03 eV.", "check_against_measurements": {"summary": "This method failed its comparison with measurements on such contacts. Against 47 published barriers of cleanly laid contacts on III–V crystals, nearly all pure metals and two on an antimony-covered face, it was 0.30 eV off (root mean square), and 0.19 eV too low on average. The difference between two contacts on one crystal was 0.22 eV off, which is worse than the 0.17 eV of predicting none, though the difference between two semiconductors under one metal did beat that. These compounds, the ordered alloys and interface energies are unchecked. So these values are this method's, and aren't known to be a real contact's.", "properties": {}}, "notes": ["arsenic's chemical potential is against its layers as r²SCAN relaxed them, which lie much further apart than in grey arsenic", "every interface is clean and at 0 K; the search lets the outer 3 to 4 Å of each crystal mix, which for a reactive metal can take up most or all of the contact, as that may be only 11 Å thick", "the search is short and can miss the lowest arrangement, and the barriers have no image lowering or band bending", "the k-mesh is shifted to leave out the zone's centre, so states at a band's very edge aren't sampled; a negative barrier means that the Fermi level lies in the band, and its size is rough", "VASP supplied the band edges' small steps from the k-mesh to the true extrema, and the spin–orbit shift", "the two mixed elements' chemical potentials differ as the energies of formation of InAs and GaAs do, or as nearly as the contact allows", "InGaAs₂ is an ordered crystal, which stands for the alloy with equal parts"], "caution": "Some of these results are doubtful; see the notes after them.", "electron_barrier_eV": 0.07, "hole_barrier_eV": 0.45, "hse06_band_gap_eV": 0.52, "interface_energy_J_per_m2": 1.06, "interface_energy_with_no_reservoir_J_per_m2": 1.13, "values_are": "means over the cells", "cells_without_a_result": 0, "barrier_standard_error_eV": 0.1, "barrier_standard_error_is": "from the 0.14 eV by which such a contact's cells usually scatter", "chemical_potentials_against_the_elements_eV": {"In": -0.36, "Ga": -0.49, "As": -0.36, "Pd": -0.83}, "cells": [{"contact_face": "(110)", "contact_strains_percent": [3.7, -2.2], "area_angstrom2": 103.5, "formula": "As48Ga64In32Pd45", "electron_barrier_eV": 0.07, "hole_barrier_eV": 0.45, "interface_energy_J_per_m2": 0.97, "rough_electron_barriers_at_the_semiconductors_upper_and_lower_faces_from_the_field_in_its_middle_eV": [-0.02, 0.16], "k_mesh": [4, 2, 1], "largest_force_eV_per_angstrom": 0.057, "relaxation_settled": true, "thickest_mixed_layer_angstrom": 0.0, "contact_atoms": 84, "contact_atoms_over_3.6_angstrom_from_the_semiconductors": 52, "structure_from_the_learned_potential": {"lattice_angstrom": [[8.308, 0.0, 0.0], [0.0, 12.462, 0.0], [0.076, 4.172, 38.224]], "species": ["Ga", "Ga", "Ga", "Pd", "Pd", "Pd", "Ga", "Ga", "Ga", "Ga", "Ga", "Ga", "Ga", "Ga", "Pd", "Pd", "Pd", "Ga", "Pd", "Pd", "Pd", "Pd", "Pd", "Pd", "In", "In", "In", "In", "In", "In", "In", "In", "As", "As", "As", "As", "As", "As", "Ga", "Ga", "Ga", "Ga", "Ga", "Ga", "As", "As", "As", "As", "As", "As", "In", "In", "In", "In", "In", "In", "As", "As", "As", "As", "As", "As", "Ga", "Ga", "Ga", "Ga", "Ga", "Ga", "As", "As", "As", "As", "As", "As", "In", "In", "In", "In", "In", "In", "As", "As", "As", "As", "As", "As", "Ga", "Ga", "Ga", "Ga", "Ga", "Ga", "As", "As", "As", "As", "As", "As", "In", "In", "In", "In", "In", "In", "As", "As", "As", "As", "As", "As", "Ga", "Ga", "Ga", "Ga", "Ga", "Ga", "As", "As", "As", "As", "As", "As", "In", "In", "In", "In", "In", "In", "Ga", "Pd", "Pd", "Pd", "Ga", "Ga", "Ga", "Pd", "Pd", "Pd", "Pd", "Pd", "Pd", "Ga", "Ga", "Pd", "Ga", "Pd", "Pd", "Ga", "Ga", "Ga", "Ga", "Ga", "Ga", "Pd", "Pd", "Pd", "Ga", "Ga", "Ga", "Pd", "Pd", "Pd", "Pd", "Pd", "Pd", "Pd", "Pd", "Pd", "Ga", "Ga", "Ga", "Ga", "Ga", "Ga", "Ga", "Ga", "Ga", "Pd", "Pd", "Pd", "Ga", "Ga", "Ga", "Pd", "Pd", "Pd", "Pd", "Pd", "Pd"], "cartesian_positions_angstrom": [[2.699, 4.39, -14.656], [8.304, 8.521, -14.648], [5.501, 0.224, -14.629], [1.905, 1.895, -14.682], [4.696, 10.173, -14.746], [7.376, 6.029, -14.702], [2.811, 11.705, -13.972], [5.465, 7.507, -13.942], [8.223, 3.396, -13.947], [8.334, 0.321, -13.795], [2.826, 8.666, -13.767], [5.201, 4.448, -13.325], [0.833, 6.043, -12.94], [6.515, 10.24, -13.004], [6.243, 2.02, -12.942], [0.787, 10.328, -12.989], [3.372, 6.246, -12.887], [3.741, 1.892, -12.807], [1.92, 3.689, -12.316], [7.414, 7.922, -12.248], [4.748, -0.516, -12.232], [1.808, 0.493, -12.049], [4.627, 8.75, -11.964], [7.241, 4.647, -11.983], [7.461, 0.159, -11.166], [1.717, 8.226, -11.273], [5.938, 6.49, -10.491], [2.255, 10.938, -10.429], [2.097, 5.429, -10.248], [6.162, 2.816, -10.309], [6.313, 9.979, -10.176], [2.04, 2.266, -10.051], [8.204, 6.169, -8.83], [-0.128, 2.077, -8.614], [4.182, 10.408, -8.674], [0.154, 10.372, -8.697], [4.221, 2.152, -8.627], [4.089, 6.184, -8.654], [-0.001, -0.033, -7.282], [8.258, 4.204, -7.285], [8.35, 8.232, -7.368], [4.24, 12.487, -7.295], [4.171, 4.169, -7.215], [4.093, 8.304, -7.302], [6.265, -0.007, -5.897], [6.232, 4.162, -5.879], [6.237, 8.301, -5.983], [2.116, 12.469, -5.955], [2.051, 4.161, -5.923], [2.055, 8.3, -5.919], [6.231, 10.385, -4.323], [6.231, 2.077, -4.323], [6.231, 6.231, -4.323], [2.077, 10.385, -4.323], [2.077, 2.077, -4.323], [2.077, 6.231, -4.323], [0.0, 10.385, -2.726], [8.308, 2.077, -2.726], [8.308, 6.231, -2.726], [4.154, 10.385, -2.726], [4.154, 2.077, -2.726], [4.154, 6.231, -2.726], [0.0, 0.0, -1.363], [8.308, 4.154, -1.363], [8.308, 8.308, -1.363], [4.154, 12.462, -1.363], [4.154, 4.154, -1.363], [4.154, 8.308, -1.363], [6.231, 0.0, 0.0], [6.231, 4.154, 0.0], [6.231, 8.308, 0.0], [2.077, 12.462, 0.0], [2.077, 4.154, 0.0], [2.077, 8.308, 0.0], [6.231, 10.385, 1.597], [6.231, 2.077, 1.597], [6.231, 6.231, 1.597], [2.077, 10.385, 1.597], [2.077, 2.077, 1.597], [2.077, 6.231, 1.597], [0.0, 10.385, 3.195], [8.308, 2.077, 3.195], [8.308, 6.231, 3.195], [4.154, 10.385, 3.195], [4.154, 2.077, 3.195], [4.154, 6.231, 3.195], [0.0, 0.0, 4.557], [8.308, 4.154, 4.557], [8.308, 8.308, 4.557], [4.154, 12.462, 4.557], [4.154, 4.154, 4.557], [4.154, 8.308, 4.557], [6.238, -0.009, 5.942], [6.24, 4.146, 5.923], [6.239, 8.309, 5.925], [2.071, 12.448, 5.928], [2.068, 4.144, 5.915], [2.071, 8.32, 5.936], [2.062, 6.222, 7.496], [6.254, 6.228, 7.506], [2.047, 2.067, 7.505], [6.234, 2.079, 7.53], [6.245, 10.37, 7.54], [2.064, 10.392, 7.553], [4.155, 6.2, 9.065], [4.126, 2.098, 9.088], [4.162, 10.376, 9.132], [0.012, 6.217, 9.139], [8.308, 2.062, 9.159], [-0.004, 10.377, 9.2], [4.175, 8.248, 10.424], [4.145, 0.035, 10.441], [4.127, 4.16, 10.462], [0.021, 4.144, 10.512], [0.043, 8.27, 10.535], [8.243, 0.005, 10.566], [2.098, 12.38, 11.837], [6.227, 8.176, 11.812], [6.198, 4.067, 11.849], [2.096, 4.319, 11.921], [2.167, 8.207, 11.935], [6.137, 0.218, 11.96], [5.74, 10.369, 13.128], [2.4, 2.086, 13.246], [2.609, 10.292, 13.462], [5.905, 6.066, 13.462], [2.552, 6.374, 13.847], [5.775, 2.378, 13.873], [8.261, 10.748, 14.488], [3.584, 4.029, 14.927], [6.328, 12.402, 14.951], [0.814, 8.368, 15.042], [0.958, 4.04, 15.087], [6.618, 8.267, 15.189], [3.795, -0.004, 15.243], [4.679, 9.948, 15.594], [7.538, 5.822, 15.68], [1.945, 1.655, 15.824], [4.676, 6.746, 15.796], [7.475, 2.614, 15.995], [1.933, 10.952, 16.06], [5.608, 4.411, 16.526], [-0.005, 0.262, 16.618], [1.964, 6.02, 16.571], [2.828, 8.517, 16.6], [4.762, 1.922, 16.648], [7.449, 10.193, 16.827], [2.831, 3.527, 17.321], [5.558, 11.811, 17.34], [0.071, 7.621, 17.354], [5.488, 8.62, 17.725], [0.004, 4.484, 17.734], [2.755, 0.329, 17.814], [0.81, 2.077, 18.429], [3.601, 10.341, 18.393], [6.327, 6.219, 18.357], [1.048, 10.346, 18.478], [3.812, 6.208, 18.324], [6.585, 2.043, 18.414], [7.492, 12.044, 19.13], [1.977, 7.863, 19.103], [4.749, 3.743, 19.076], [7.475, 8.847, 19.445], [1.968, 4.754, 19.396], [4.724, 0.564, 19.433], [1.947, 12.261, 20.145], [4.719, 8.115, 20.121], [7.495, 3.987, 20.103], [5.576, 10.607, 20.157], [0.025, 6.471, 20.113], [2.824, 2.34, 20.107], [0.004, 1.406, 20.759], [2.782, 9.705, 20.768], [5.533, 5.598, 20.73], [0.006, 10.69, 21.167], [2.805, 6.567, 21.175], [5.587, 2.417, 21.129], [6.365, -0.036, 21.87], [0.796, 8.272, 21.85], [3.617, 4.145, 21.845], [6.56, 8.288, 21.941], [1.073, 4.156, 21.826], [3.831, -0.06, 21.853], [4.705, 9.926, 22.597], [7.461, 5.833, 22.505], [1.964, 1.686, 22.482], [4.717, 6.807, 22.884], [7.505, 2.652, 22.836], [1.93, 10.945, 22.843]]}, "structure_relaxed_in_r2scan": {"lattice_angstrom": [[8.308, 0.0, 0.0], [0.0, 12.462, 0.0], [0.064, 4.176, 38.223]], "species": ["Ga", "Ga", "Ga", "Pd", "Pd", "Pd", "Ga", "Ga", "Ga", "Ga", "Ga", "Ga", "Ga", "Ga", "Pd", "Pd", "Pd", "Ga", "Pd", "Pd", "Pd", "Pd", "Pd", "Pd", "In", "In", "In", "In", "In", "In", "In", "In", "As", "As", "As", "As", "As", "As", "Ga", "Ga", "Ga", "Ga", "Ga", "Ga", "As", "As", "As", "As", "As", "As", "In", "In", "In", "In", "In", "In", "As", "As", "As", "As", "As", "As", "Ga", "Ga", "Ga", "Ga", "Ga", "Ga", "As", "As", "As", "As", "As", "As", "In", "In", "In", "In", "In", "In", "As", "As", "As", "As", "As", "As", "Ga", "Ga", "Ga", "Ga", "Ga", "Ga", "As", "As", "As", "As", "As", "As", "In", "In", "In", "In", "In", "In", "As", "As", "As", "As", "As", "As", "Ga", "Ga", "Ga", "Ga", "Ga", "Ga", "As", "As", "As", "As", "As", "As", "In", "In", "In", "In", "In", "In", "Ga", "Pd", "Pd", "Pd", "Ga", "Ga", "Ga", "Pd", "Pd", "Pd", "Pd", "Pd", "Pd", "Ga", "Ga", "Pd", "Ga", "Pd", "Pd", "Ga", "Ga", "Ga", "Ga", "Ga", "Ga", "Pd", "Pd", "Pd", "Ga", "Ga", "Ga", "Pd", "Pd", "Pd", "Pd", "Pd", "Pd", "Pd", "Pd", "Pd", "Ga", "Ga", "Ga", "Ga", "Ga", "Ga", "Ga", "Ga", "Ga", "Pd", "Pd", "Pd", "Ga", "Ga", "Ga", "Pd", "Pd", "Pd", "Pd", "Pd", "Pd"], "cartesian_positions_angstrom": [[2.689, 4.376, -14.69], [8.331, 8.505, -14.648], [5.527, 0.219, -14.677], [1.916, 1.913, -14.676], [4.713, 10.202, -14.716], [7.374, 6.048, -14.698], [2.822, 11.736, -14.015], [5.453, 7.538, -14.002], [8.236, 3.408, -13.998], [8.373, 0.286, -13.853], [2.867, 8.657, -13.787], [5.188, 4.44, -13.417], [0.858, 6.002, -12.99], [6.564, 10.191, -13.032], [6.23, 2.05, -12.955], [0.813, 10.321, -12.974], [3.36, 6.24, -12.908], [3.739, 1.866, -12.865], [1.917, 3.663, -12.298], [7.415, 7.872, -12.237], [4.827, -0.539, -12.248], [1.801, 0.49, -12.069], [4.655, 8.731, -11.978], [7.209, 4.682, -12.064], [7.419, 0.159, -11.251], [1.711, 8.204, -11.318], [5.969, 6.463, -10.451], [2.149, 10.97, -10.391], [2.056, 5.42, -10.246], [6.219, 2.853, -10.331], [6.31, 9.941, -10.194], [2.076, 2.202, -10.048], [8.202, 6.175, -8.759], [-0.102, 2.103, -8.592], [4.157, 10.406, -8.707], [0.115, 10.364, -8.662], [4.266, 2.149, -8.633], [4.071, 6.189, -8.654], [-0.013, -0.022, -7.28], [8.254, 4.208, -7.251], [8.333, 8.226, -7.333], [4.234, 12.484, -7.312], [4.161, 4.168, -7.224], [4.076, 8.301, -7.318], [6.251, -0.006, -5.895], [6.216, 4.161, -5.866], [6.212, 8.306, -5.976], [2.112, 12.471, -5.958], [2.053, 4.157, -5.913], [2.053, 8.304, -5.907], [6.231, 10.385, -4.323], [6.231, 2.077, -4.323], [6.231, 6.231, -4.323], [2.077, 10.385, -4.323], [2.077, 2.077, -4.323], [2.077, 6.231, -4.323], [0.0, 10.385, -2.726], [8.308, 2.077, -2.726], [8.308, 6.231, -2.726], [4.154, 10.385, -2.726], [4.154, 2.077, -2.726], [4.154, 6.231, -2.726], [0.0, 0.0, -1.363], [8.308, 4.154, -1.363], [8.308, 8.308, -1.363], [4.154, 12.462, -1.363], [4.154, 4.154, -1.363], [4.154, 8.308, -1.363], [6.231, 0.0, 0.0], [6.231, 4.154, 0.0], [6.231, 8.308, 0.0], [2.077, 12.462, 0.0], [2.077, 4.154, 0.0], [2.077, 8.308, 0.0], [6.231, 10.385, 1.597], [6.231, 2.077, 1.597], [6.231, 6.231, 1.597], [2.077, 10.385, 1.597], [2.077, 2.077, 1.597], [2.077, 6.231, 1.597], [0.0, 10.385, 3.195], [8.308, 2.077, 3.195], [8.308, 6.231, 3.195], [4.154, 10.385, 3.195], [4.154, 2.077, 3.195], [4.154, 6.231, 3.195], [0.0, 0.0, 4.557], [8.308, 4.154, 4.557], [8.308, 8.308, 4.557], [4.154, 12.462, 4.557], [4.154, 4.154, 4.557], [4.154, 8.308, 4.557], [6.237, -0.006, 5.94], [6.241, 4.143, 5.923], [6.237, 8.31, 5.922], [2.07, 12.452, 5.922], [2.068, 4.14, 5.909], [2.071, 8.32, 5.932], [2.066, 6.214, 7.494], [6.262, 6.226, 7.509], [2.046, 2.067, 7.513], [6.24, 2.078, 7.542], [6.241, 10.371, 7.544], [2.062, 10.396, 7.551], [4.158, 6.193, 9.056], [4.126, 2.097, 9.091], [4.153, 10.384, 9.131], [0.019, 6.204, 9.134], [8.313, 2.054, 9.174], [-0.005, 10.375, 9.189], [4.166, 8.249, 10.412], [4.132, 0.036, 10.456], [4.127, 4.158, 10.471], [0.018, 4.139, 10.536], [0.042, 8.268, 10.522], [8.245, -0.013, 10.583], [2.097, 12.354, 11.853], [6.223, 8.171, 11.758], [6.19, 4.072, 11.859], [2.105, 4.34, 11.914], [2.155, 8.205, 11.924], [6.135, 0.223, 11.96], [5.794, 10.34, 13.127], [2.314, 2.088, 13.243], [2.675, 10.256, 13.496], [5.921, 6.105, 13.464], [2.599, 6.387, 13.867], [5.774, 2.392, 13.902], [8.258, 10.718, 14.49], [3.6, 4.027, 14.925], [6.344, 12.388, 14.929], [0.823, 8.36, 15.015], [1.003, 4.032, 15.142], [6.628, 8.229, 15.266], [3.8, -0.047, 15.299], [4.701, 9.923, 15.602], [7.559, 5.798, 15.664], [1.963, 1.648, 15.817], [4.682, 6.734, 15.798], [7.5, 2.613, 15.98], [1.919, 10.946, 16.049], [5.611, 4.432, 16.56], [0.001, 0.264, 16.634], [1.969, 6.062, 16.569], [2.822, 8.534, 16.632], [4.801, 1.951, 16.584], [7.436, 10.214, 16.818], [2.838, 3.509, 17.341], [5.549, 11.824, 17.344], [0.074, 7.636, 17.362], [5.476, 8.641, 17.76], [0.005, 4.52, 17.759], [2.742, 0.351, 17.832], [0.791, 2.091, 18.419], [3.563, 10.369, 18.392], [6.308, 6.239, 18.34], [1.03, 10.336, 18.5], [3.818, 6.211, 18.344], [6.594, 2.019, 18.421], [7.497, 12.026, 19.13], [1.987, 7.846, 19.1], [4.781, 3.698, 19.055], [7.471, 8.859, 19.424], [1.992, 4.765, 19.364], [4.733, 0.583, 19.41], [1.946, 12.319, 20.156], [4.716, 8.162, 20.136], [7.493, 4.023, 20.099], [5.57, 10.635, 20.156], [0.037, 6.479, 20.101], [2.828, 2.352, 20.11], [0.005, 1.424, 20.742], [2.772, 9.708, 20.762], [5.529, 5.596, 20.701], [-0.006, 10.719, 21.18], [2.79, 6.589, 21.183], [5.575, 2.437, 21.151], [6.349, -0.009, 21.877], [0.77, 8.289, 21.835], [3.585, 4.164, 21.822], [6.562, 8.293, 21.898], [1.07, 4.146, 21.781], [3.837, -0.049, 21.826], [4.704, 9.913, 22.606], [7.481, 5.818, 22.502], [1.976, 1.659, 22.508], [4.743, 6.791, 22.845], [7.525, 2.629, 22.815], [1.944, 10.955, 22.818]]}}, {"contact_face": "(110)", "contact_strains_percent": [3.7, -2.2], "area_angstrom2": 103.5, "formula": "As47Ga65In28Pd44", "electron_barrier_eV": 0.08, "hole_barrier_eV": 0.44, "interface_energy_J_per_m2": 1.14, "depth_of_the_deepest_atom_whose_bonding_differs_from_the_bulks_angstrom": 4.3, "k_mesh": [4, 2, 1], "largest_force_eV_per_angstrom": 0.063, "relaxation_settled": true, "thickest_mixed_layer_angstrom": 0.0, "contact_atoms": 85, "contact_atoms_over_3.6_angstrom_from_the_semiconductors": 55, "structure_from_the_learned_potential": {"lattice_angstrom": [[8.308, 0.0, 0.0], [0.0, 12.462, 0.0], [-2.461, -5.999, 37.014]], "species": ["Ga", "Pd", "Pd", "Ga", "Pd", "Ga", "Ga", "Ga", "Ga", "Ga", "Ga", "Ga", "Pd", "Ga", "Ga", "Pd", "Ga", "Pd", "Pd", "Pd", "Pd", "Pd", "Pd", "As", "In", "As", "As", "As", "As", "In", "In", "Ga", "Ga", "Ga", "Ga", "Ga", "Ga", "As", "As", "As", "As", "As", "As", "In", "In", "In", "In", "In", "In", "As", "As", "As", "As", "As", "As", "Ga", "Ga", "Ga", "Ga", "Ga", "Ga", "As", "As", "As", "As", "As", "As", "In", "In", "In", "In", "In", "In", "As", "As", "As", "As", "As", "As", "Ga", "Ga", "Ga", "Ga", "Ga", "Ga", "As", "As", "As", "As", "As", "As", "In", "In", "In", "In", "In", "In", "As", "As", "As", "As", "As", "As", "Ga", "Ga", "Ga", "Ga", "Ga", "Ga", "As", "As", "As", "As", "As", "As", "In", "In", "In", "In", "In", "In", "In", "Ga", "Ga", "Pd", "Pd", "Ga", "Pd", "Ga", "Ga", "Pd", "Pd", "Pd", "Pd", "Pd", "Pd", "Ga", "Ga", "Ga", "Pd", "Pd", "Pd", "Ga", "Ga", "Ga", "Ga", "Ga", "Ga", "Ga", "Ga", "Ga", "Pd", "Pd", "Pd", "Pd", "Pd", "Pd", "Pd", "Pd", "Pd", "Ga", "Ga", "Ga", "Pd", "Pd", "Pd", "Ga", "Ga", "Ga", "Ga", "Ga", "Ga", "Ga", "Ga", "Ga", "Pd", "Pd", "Pd", "Pd", "Pd", "Pd", "Pd", "Pd", "Pd"], "cartesian_positions_angstrom": [[2.259, 5.822, -12.989], [8.012, 5.83, -13.032], [2.583, 9.97, -12.928], [7.801, 1.652, -13.012], [5.263, 1.633, -12.898], [5.083, 9.977, -12.87], [5.989, 4.072, -12.313], [0.475, 8.202, -12.238], [3.298, -0.08, -12.268], [6.056, 7.41, -11.698], [0.61, 11.465, -11.755], [3.412, 3.13, -11.736], [4.136, 5.637, -11.282], [0.486, 3.986, -11.33], [3.259, 8.07, -11.172], [1.409, 1.486, -11.379], [6.21, -0.096, -11.086], [6.863, 9.961, -10.981], [6.905, 2.309, -10.662], [1.336, 6.34, -10.635], [6.857, 5.397, -10.424], [1.353, 9.522, -10.38], [4.198, 1.049, -10.204], [4.863, 9.246, -9.641], [3.069, 11.254, -9.316], [4.896, 5.467, -8.875], [8.103, 2.122, -8.56], [8.192, 10.409, -8.694], [8.141, 6.278, -8.515], [2.347, 2.564, -9.056], [2.45, 6.189, -8.216], [-0.017, 0.028, -7.251], [8.178, 4.173, -7.157], [8.41, 8.429, -7.218], [4.273, 13.209, -7.531], [4.221, 3.564, -7.288], [4.8, 7.824, -7.664], [6.168, 0.018, -5.989], [6.143, 4.128, -5.843], [6.366, 8.292, -5.879], [2.163, 12.49, -6.042], [2.069, 4.18, -5.944], [2.32, 8.272, -6.077], [6.231, 10.385, -4.323], [6.231, 2.077, -4.323], [6.231, 6.231, -4.323], [2.077, 10.385, -4.323], [2.077, 2.077, -4.323], [2.077, 6.231, -4.323], [0.0, 10.385, -2.726], [8.308, 2.077, -2.726], [8.308, 6.231, -2.726], [4.154, 10.385, -2.726], [4.154, 2.077, -2.726], [4.154, 6.231, -2.726], [0.0, 0.0, -1.363], [8.308, 4.154, -1.363], [8.308, 8.308, -1.363], [4.154, 12.462, -1.363], [4.154, 4.154, -1.363], [4.154, 8.308, -1.363], [6.231, 0.0, 0.0], [6.231, 4.154, 0.0], [6.231, 8.308, 0.0], [2.077, 12.462, 0.0], [2.077, 4.154, 0.0], [2.077, 8.308, 0.0], [6.231, 10.385, 1.597], [6.231, 2.077, 1.597], [6.231, 6.231, 1.597], [2.077, 10.385, 1.597], [2.077, 2.077, 1.597], [2.077, 6.231, 1.597], [0.0, 10.385, 3.195], [8.308, 2.077, 3.195], [8.308, 6.231, 3.195], [4.154, 10.385, 3.195], [4.154, 2.077, 3.195], [4.154, 6.231, 3.195], [0.0, 0.0, 4.557], [8.308, 4.154, 4.557], [8.308, 8.308, 4.557], [4.154, 12.462, 4.557], [4.154, 4.154, 4.557], [4.154, 8.308, 4.557], [6.235, -0.008, 5.911], [6.237, 4.145, 5.928], [6.238, 8.307, 5.93], [2.072, 12.465, 5.935], [2.074, 4.144, 5.933], [2.07, 8.302, 5.928], [6.242, 2.054, 7.509], [6.222, 10.396, 7.518], [6.258, 6.225, 7.516], [2.05, 10.38, 7.522], [2.078, 6.224, 7.524], [2.061, 2.075, 7.546], [4.172, 2.056, 9.107], [4.174, 6.242, 9.1], [4.138, 10.372, 9.107], [8.285, 10.418, 9.144], [0.014, 6.205, 9.153], [8.284, 2.057, 9.168], [4.232, 4.157, 10.419], [8.263, 8.32, 10.454], [4.113, 12.438, 10.463], [4.192, 8.307, 10.475], [8.267, 4.124, 10.539], [8.266, 0.005, 10.572], [2.058, 8.36, 11.773], [2.16, 3.976, 11.772], [6.253, 8.288, 11.903], [6.129, 12.38, 11.908], [6.194, 4.195, 11.955], [2.085, 0.005, 11.975], [2.223, 6.151, 13.132], [5.778, 2.037, 13.445], [2.508, 10.306, 13.509], [6.054, 6.295, 13.662], [2.663, 2.066, 13.635], [6.097, 10.272, 13.624], [0.006, 12.153, 14.389], [0.728, 3.681, 14.96], [3.714, 7.536, 14.971], [4.294, 9.981, 15.494], [7.337, 1.908, 15.599], [0.651, 8.301, 15.648], [1.623, 5.939, 15.662], [3.585, 12.382, 15.697], [6.293, 4.181, 15.771], [4.432, 2.364, 15.902], [1.595, 10.691, 16.134], [7.144, 6.561, 16.179], [7.13, 9.898, 16.305], [1.701, 1.49, 16.333], [4.409, 5.633, 16.532], [2.638, 3.914, 17.048], [5.394, 8.18, 17.056], [8.118, 12.313, 17.196], [5.586, 12.284, 17.213], [2.796, 8.1, 17.293], [0.069, 3.994, 17.387], [6.304, 2.212, 17.903], [3.573, 10.517, 17.909], [0.781, 6.404, 17.983], [6.341, 5.44, 18.347], [0.775, 9.589, 18.261], [3.601, 1.307, 18.216], [3.575, 6.289, 18.942], [6.343, 10.451, 18.842], [0.839, 2.136, 18.908], [7.175, 7.965, 18.898], [1.682, 12.124, 18.902], [4.42, 3.767, 18.923], [4.432, 8.692, 19.639], [7.214, 0.397, 19.63], [1.695, 4.55, 19.675], [1.646, 7.738, 19.977], [4.427, 11.89, 19.913], [7.19, 3.546, 19.975], [2.57, 10.198, 20.597], [5.345, 1.868, 20.637], [8.119, 6.014, 20.639], [5.553, 6.026, 20.68], [0.026, 10.205, 20.62], [2.811, 1.89, 20.635], [6.371, 8.474, 21.282], [0.832, 0.192, 21.306], [3.618, 4.307, 21.342], [3.608, 7.465, 21.755], [6.364, 11.607, 21.683], [0.849, 3.31, 21.741], [0.828, 8.378, 22.391], [3.562, 0.071, 22.348], [6.386, 4.208, 22.417], [4.419, 10.028, 22.344], [7.21, 1.724, 22.367], [1.686, 5.87, 22.394], [1.629, 10.803, 23.032], [4.443, 2.488, 23.086], [7.201, 6.623, 23.017], [7.213, 9.785, 23.314], [1.701, 1.509, 23.403], [4.463, 5.602, 23.443]]}, "structure_relaxed_in_r2scan": {"lattice_angstrom": [[8.308, 0.0, 0.0], [0.0, 12.462, 0.0], [-2.39, -6.034, 37.063]], "species": ["Ga", "Pd", "Pd", "Ga", "Pd", "Ga", "Ga", "Ga", "Ga", "Ga", "Ga", "Ga", "Pd", "Ga", "Ga", "Pd", "Ga", "Pd", "Pd", "Pd", "Pd", "Pd", "Pd", "As", "In", "As", "As", "As", "As", "In", "In", "Ga", "Ga", "Ga", "Ga", "Ga", "Ga", "As", "As", "As", "As", "As", "As", "In", "In", "In", "In", "In", "In", "As", "As", "As", "As", "As", "As", "Ga", "Ga", "Ga", "Ga", "Ga", "Ga", "As", "As", "As", "As", "As", "As", "In", "In", "In", "In", "In", "In", "As", "As", "As", "As", "As", "As", "Ga", "Ga", "Ga", "Ga", "Ga", "Ga", "As", "As", "As", "As", "As", "As", "In", "In", "In", "In", "In", "In", "As", "As", "As", "As", "As", "As", "Ga", "Ga", "Ga", "Ga", "Ga", "Ga", "As", "As", "As", "As", "As", "As", "In", "In", "In", "In", "In", "In", "In", "Ga", "Ga", "Pd", "Pd", "Ga", "Pd", "Ga", "Ga", "Pd", "Pd", "Pd", "Pd", "Pd", "Pd", "Ga", "Ga", "Ga", "Pd", "Pd", "Pd", "Ga", "Ga", "Ga", "Ga", "Ga", "Ga", "Ga", "Ga", "Ga", "Pd", "Pd", "Pd", "Pd", "Pd", "Pd", "Pd", "Pd", "Pd", "Ga", "Ga", "Ga", "Pd", "Pd", "Pd", "Ga", "Ga", "Ga", "Ga", "Ga", "Ga", "Ga", "Ga", "Ga", "Pd", "Pd", "Pd", "Pd", "Pd", "Pd", "Pd", "Pd", "Pd"], "cartesian_positions_angstrom": [[2.198, 5.908, -12.97], [7.937, 5.914, -13.065], [2.546, 10.056, -12.964], [7.722, 1.695, -13.091], [5.221, 1.648, -12.884], [5.021, 10.022, -12.89], [5.922, 4.083, -12.26], [0.465, 8.443, -12.451], [3.234, -0.008, -12.33], [6.056, 7.441, -11.735], [0.479, 11.476, -11.872], [3.293, 3.146, -11.803], [4.13, 5.739, -11.302], [0.336, 4.048, -11.42], [3.182, 8.15, -11.199], [1.304, 1.484, -11.447], [6.111, -0.083, -11.085], [6.753, 9.961, -10.96], [6.876, 2.291, -10.641], [1.037, 6.67, -10.786], [6.785, 5.453, -10.346], [1.268, 9.632, -10.436], [4.106, 1.09, -10.217], [4.714, 9.329, -9.567], [2.946, 11.335, -9.275], [4.983, 5.693, -8.667], [8.016, 2.059, -8.513], [8.153, 10.385, -8.66], [8.289, 6.238, -8.482], [2.194, 2.563, -9.156], [2.464, 5.371, -9.076], [-0.057, -0.01, -7.208], [8.274, 4.141, -7.136], [8.485, 8.365, -7.23], [4.195, 13.324, -7.53], [4.244, 3.58, -7.227], [4.562, 7.964, -7.507], [6.096, 0.019, -5.99], [6.22, 4.14, -5.823], [6.391, 8.303, -5.886], [2.139, 12.484, -6.018], [2.123, 4.147, -5.883], [2.354, 8.286, -6.033], [6.231, 10.385, -4.323], [6.231, 2.077, -4.323], [6.231, 6.231, -4.323], [2.077, 10.385, -4.323], [2.077, 2.077, -4.323], [2.077, 6.231, -4.323], [0.0, 10.385, -2.726], [8.308, 2.077, -2.726], [8.308, 6.231, -2.726], [4.154, 10.385, -2.726], [4.154, 2.077, -2.726], [4.154, 6.231, -2.726], [0.0, 0.0, -1.363], [8.308, 4.154, -1.363], [8.308, 8.308, -1.363], [4.154, 12.462, -1.363], [4.154, 4.154, -1.363], [4.154, 8.308, -1.363], [6.231, 0.0, 0.0], [6.231, 4.154, 0.0], [6.231, 8.308, 0.0], [2.077, 12.462, 0.0], [2.077, 4.154, 0.0], [2.077, 8.308, 0.0], [6.231, 10.385, 1.597], [6.231, 2.077, 1.597], [6.231, 6.231, 1.597], [2.077, 10.385, 1.597], [2.077, 2.077, 1.597], [2.077, 6.231, 1.597], [0.0, 10.385, 3.195], [8.308, 2.077, 3.195], [8.308, 6.231, 3.195], [4.154, 10.385, 3.195], [4.154, 2.077, 3.195], [4.154, 6.231, 3.195], [0.0, 0.0, 4.557], [8.308, 4.154, 4.557], [8.308, 8.308, 4.557], [4.154, 12.462, 4.557], [4.154, 4.154, 4.557], [4.154, 8.308, 4.557], [6.235, -0.017, 5.904], [6.235, 4.148, 5.923], [6.238, 8.302, 5.929], [2.073, 12.461, 5.93], [2.075, 4.141, 5.924], [2.069, 8.301, 5.922], [6.255, 2.05, 7.493], [6.226, 10.389, 7.52], [6.255, 6.221, 7.526], [2.048, 10.376, 7.521], [2.074, 6.22, 7.514], [2.071, 2.073, 7.54], [4.189, 2.039, 9.082], [4.159, 6.232, 9.094], [4.138, 10.355, 9.1], [8.287, 10.413, 9.141], [0.019, 6.188, 9.144], [8.292, 2.052, 9.15], [4.239, 4.136, 10.4], [8.276, 8.305, 10.443], [4.111, 12.426, 10.448], [4.179, 8.291, 10.485], [8.285, 4.108, 10.54], [8.282, 0.009, 10.566], [2.045, 8.351, 11.781], [2.184, 3.957, 11.76], [6.254, 8.26, 11.868], [6.14, 12.382, 11.885], [6.197, 4.196, 11.924], [2.096, 0.012, 11.945], [2.13, 6.126, 13.15], [5.858, 2.044, 13.453], [2.438, 10.323, 13.532], [6.005, 6.286, 13.666], [2.59, 2.056, 13.676], [6.003, 10.251, 13.58], [-0.124, 12.059, 14.522], [0.672, 3.725, 14.972], [3.697, 7.538, 14.97], [4.26, 9.969, 15.498], [7.338, 1.907, 15.635], [0.626, 8.308, 15.78], [1.571, 5.961, 15.682], [3.592, 12.358, 15.739], [6.255, 4.163, 15.808], [4.426, 2.322, 15.896], [1.582, 10.691, 16.183], [7.097, 6.57, 16.176], [7.093, 9.915, 16.238], [1.704, 1.477, 16.3], [4.377, 5.616, 16.476], [2.613, 3.906, 17.077], [5.378, 8.213, 17.126], [8.137, 12.318, 17.295], [5.617, 12.304, 17.213], [2.818, 8.105, 17.304], [0.052, 4.022, 17.387], [6.324, 2.215, 17.934], [3.589, 10.508, 17.938], [0.762, 6.418, 18.01], [6.347, 5.488, 18.368], [0.82, 9.632, 18.347], [3.623, 1.32, 18.257], [3.594, 6.304, 18.958], [6.35, 10.471, 18.882], [0.836, 2.151, 18.931], [7.181, 8.03, 18.887], [1.703, 12.18, 18.917], [4.416, 3.813, 18.888], [4.429, 8.705, 19.7], [7.21, 0.375, 19.683], [1.693, 4.55, 19.688], [1.651, 7.724, 19.972], [4.431, 11.873, 19.917], [7.19, 3.553, 19.95], [2.596, 10.216, 20.655], [5.358, 1.877, 20.626], [8.144, 6.026, 20.663], [5.606, 6.062, 20.692], [0.075, 10.224, 20.68], [2.842, 1.906, 20.661], [6.384, 8.509, 21.294], [0.851, 0.203, 21.329], [3.626, 4.343, 21.312], [3.611, 7.487, 21.786], [6.361, 11.614, 21.724], [0.862, 3.335, 21.754], [0.865, 8.407, 22.401], [3.573, 0.086, 22.355], [6.397, 4.227, 22.355], [4.418, 10.079, 22.409], [7.235, 1.751, 22.324], [1.697, 5.922, 22.4], [1.635, 10.823, 23.122], [4.432, 2.523, 23.082], [7.196, 6.625, 23.052], [7.218, 9.781, 23.35], [1.708, 1.51, 23.428], [4.45, 5.568, 23.434]]}}], "notes_on_the_results": {"notes": ["at electron barriers under 0.17 eV the Fermi level is inside r²SCAN's own conduction band, whose electrons may hold the barrier up", "the search could add or remove atoms at the chemical potentials given, as if from a reservoir, and the interface energy includes what that gained; had the two crystals been their only source, with pure elements left over or the alloy's proportions shifted, the same cells would give 1.13 J/m², or less if those elements reacted in turn", "along (001) this ordered alloy is a stack of pure planes, and the search tried only three of each face's four endings, so which parent compound's layer meets the contact, and a surplus of up to a plane, may come from that limit or from only a slight preference", "the calculated gap is 0.2 to 0.4 eV narrower than the measured one"]}, "run_times": ["structure search with the learned potential PET-MAD, 4 runs (177 to 189 atoms): 895 to 1,324 s each on 16 vCPUs (AMD EPYC).", "r²SCAN relaxation in our DFT code, 2 runs (184 to 189 atoms): 389 to 395 s each on 60 vCPUs (AMD EPYC, Intel Xeon).", "r²SCAN single point in our DFT code (189 atoms): 654 s on 60 vCPUs (AMD EPYC).", "r²SCAN single point in our DFT code (184 atoms): 273 s on 60 vCPUs (Intel Xeon)."]}